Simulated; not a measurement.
{"series": "Ions by the loss of O from SnO(OH)ₙ, in the gas", "what_changes": "the number of OH ligands, n", "about": "These values are gathered from the members' own records, and the series may have further members that aren't given here. A pair of members is compared in the methods that have both. The methods disagree on it if two put it in opposite orders, each by more than any stated margin, and it's otherwise too close to tell if one is within that margin. Signs are counted likewise. A percentage is null where the mean size is within the margin. Agreement between methods doesn't show that they're right.", "quantities": [{"quantity": "the threshold at 0 K of dissociative attachment, with the electron on what is lost, in eV", "methods_and_checks": ["A threshold is the least energy that an electron has to bring for the parts at rest, with no barrier or resonance calculated, and a negative one means that the step gives out energy. Single points in PySCF, in a triple-zeta basis with diffuse functions (quadruple zeta for CCSD(T)), on ωB97X-D3(BJ) structures, with a shared spin–orbit shift and, unless the value is vertical, zero-point energy. A member may never have been made. Each ion has the lowest form that any start reached. Other isomers weren't searched for, and may lie lower. Thresholds of attachment aren't checked against measurements."], "members": [{"member": "e⁻ + SnO → Sn + O⁻", "note": "One determinant may give only part of the spin–orbit lowering of the free Sn, so thresholds that produce it may be too high.", "ωB97M-V": 3.77, "PBE0-D3(BJ)": 3.77, "r²SCAN-D4": 3.95, "B2GP-PLYP-D3(BJ)": 4.14, "CCSD(T)": 4.09}, {"member": "e⁻ + SnO(OH) → Sn(OH) + O⁻", "ωB97M-V": 2.07, "PBE0-D3(BJ)": 2.14, "r²SCAN-D4": 2.23, "B2GP-PLYP-D3(BJ)": 2.08, "CCSD(T)": 2.11}, {"member": "e⁻ + SnO(OH)2 → Sn(OH)2 + O⁻", "ωB97M-V": 0.83, "PBE0-D3(BJ)": 0.94, "r²SCAN-D4": 1.04, "B2GP-PLYP-D3(BJ)": 0.99, "CCSD(T)": 1.1}], "agreement": {"margin": 0.05, "all methods": {"on_each_member's_sign": {"agree": 3, "disagree": 0}, "on_each_pair's_order": {"agree": 3, "disagree": 0}}, "PBE0-D3(BJ) against ωB97M-V": {"on_each_member's_sign": {"agree": 3, "disagree": 0}, "on_each_pair's_order": {"agree": 3, "disagree": 0}, "mean_difference": 0.06, "mean_absolute_difference_as_percent_of_the_mean_size": 2.7, "mean_absolute_difference_in_changes_between_members_as_percent_of_their_mean_size": 3.7}, "r²SCAN-D4 against ωB97M-V": {"on_each_member's_sign": {"agree": 3, "disagree": 0}, "on_each_pair's_order": {"agree": 3, "disagree": 0}, "mean_difference": 0.183, "mean_absolute_difference_as_percent_of_the_mean_size": 8.2, "mean_absolute_difference_in_changes_between_members_as_percent_of_their_mean_size": 1.7}, "B2GP-PLYP-D3(BJ) against ωB97M-V": {"on_each_member's_sign": {"agree": 3, "disagree": 0}, "on_each_pair's_order": {"agree": 3, "disagree": 0}, "mean_difference": 0.18, "mean_absolute_difference_as_percent_of_the_mean_size": 8.1, "mean_absolute_difference_in_changes_between_members_as_percent_of_their_mean_size": 12.2}, "CCSD(T) against ωB97M-V": {"on_each_member's_sign": {"agree": 3, "disagree": 0}, "on_each_pair's_order": {"agree": 3, "disagree": 0}, "mean_difference": 0.21, "mean_absolute_difference_as_percent_of_the_mean_size": 9.4, "mean_absolute_difference_in_changes_between_members_as_percent_of_their_mean_size": 9.5}}}, {"quantity": "the threshold at 0 K of dissociative ionisation, in eV", "methods_and_checks": ["A threshold is the least energy that an electron has to bring for the parts at rest, with no barrier or resonance calculated, and a negative one means that the step gives out energy. Single points in PySCF, in a triple-zeta basis with diffuse functions (quadruple zeta for CCSD(T)), on ωB97X-D3(BJ) structures, with a shared spin–orbit shift and, unless the value is vertical, zero-point energy. A member may never have been made. Each ion has the lowest form that any start reached. Other isomers weren't searched for, and may lie lower. The check that follows covers only the members that are marked as within it. On 16 measured thresholds of dissociative ionisation (of halomethanes, three hydrides and three carbonyls), ωB97M-V is off by a mean of 0.25 eV (2.1%), which passes the limit of 3% that was set beforehand, as do its trends."], "members": [{"member": "e⁻ + SnO → Sn⁺ + O + 2 e⁻", "ωB97M-V": 12.28, "PBE0-D3(BJ)": 12.29, "r²SCAN-D4": 12.69, "B2GP-PLYP-D3(BJ)": 12.57, "CCSD(T)": 12.61}, {"member": "e⁻ + SnO(OH) → Sn(OH)⁺ + O + 2 e⁻", "ωB97M-V": 10.22, "PBE0-D3(BJ)": 10.25, "r²SCAN-D4": 10.51, "B2GP-PLYP-D3(BJ)": 10.11, "CCSD(T)": 10.21}, {"member": "e⁻ + SnO(OH)2 → Sn(OH)2⁺ + O + 2 e⁻", "ωB97M-V": 11.77, "PBE0-D3(BJ)": 11.64, "r²SCAN-D4": 11.8, "B2GP-PLYP-D3(BJ)": 11.87, "CCSD(T)": 12.06}], "agreement": {"margin": 0.05, "all methods": {"on_each_member's_sign": {"agree": 3, "disagree": 0}, "on_each_pair's_order": {"agree": 3, "disagree": 0}}, "PBE0-D3(BJ) against ωB97M-V": {"on_each_member's_sign": {"agree": 3, "disagree": 0}, "on_each_pair's_order": {"agree": 3, "disagree": 0}, "mean_difference": -0.03, "mean_absolute_difference_as_percent_of_the_mean_size": 0.5, "mean_absolute_difference_in_changes_between_members_as_percent_of_their_mean_size": 7.8}, "r²SCAN-D4 against ωB97M-V": {"on_each_member's_sign": {"agree": 3, "disagree": 0}, "on_each_pair's_order": {"agree": 3, "disagree": 0}, "mean_difference": 0.243, "mean_absolute_difference_as_percent_of_the_mean_size": 2.1, "mean_absolute_difference_in_changes_between_members_as_percent_of_their_mean_size": 18.4}, "B2GP-PLYP-D3(BJ) against ωB97M-V": {"on_each_member's_sign": {"agree": 3, "disagree": 0}, "on_each_pair's_order": {"agree": 3, "disagree": 0}, "mean_difference": 0.0933, "mean_absolute_difference_as_percent_of_the_mean_size": 1.5, "mean_absolute_difference_in_changes_between_members_as_percent_of_their_mean_size": 19.4}, "CCSD(T) against ωB97M-V": {"on_each_member's_sign": {"agree": 3, "disagree": 0}, "on_each_pair's_order": {"agree": 3, "disagree": 0}, "mean_difference": 0.203, "mean_absolute_difference_as_percent_of_the_mean_size": 1.8, "mean_absolute_difference_in_changes_between_members_as_percent_of_their_mean_size": 16.5}}}, {"quantity": "the threshold at 0 K of dissociative attachment, with the electron on what remains, in eV", "methods_and_checks": ["A threshold is the least energy that an electron has to bring for the parts at rest, with no barrier or resonance calculated, and a negative one means that the step gives out energy. Single points in PySCF, in a triple-zeta basis with diffuse functions (quadruple zeta for CCSD(T)), on ωB97X-D3(BJ) structures, with a shared spin–orbit shift and, unless the value is vertical, zero-point energy. A member may never have been made. Each ion has the lowest form that any start reached. Other isomers weren't searched for, and may lie lower. Thresholds of attachment aren't checked against measurements."], "members": [{"member": "e⁻ + SnO → Sn⁻ + O", "ωB97M-V": 4.13, "PBE0-D3(BJ)": 3.89, "r²SCAN-D4": 4.08, "B2GP-PLYP-D3(BJ)": 4.39, "CCSD(T)": 4.24}, {"member": "e⁻ + SnO(OH) → Sn(OH)⁻ + O", "ωB97M-V": 2.75, "PBE0-D3(BJ)": 2.61, "r²SCAN-D4": 2.75, "B2GP-PLYP-D3(BJ)": 2.66, "CCSD(T)": 2.63}, {"member": "e⁻ + SnO(OH)2 → Sn(OH)2⁻ + O", "ωB97M-V": 1.78, "PBE0-D3(BJ)": 1.74, "r²SCAN-D4": 1.93, "B2GP-PLYP-D3(BJ)": 1.89, "CCSD(T)": 1.96}], "agreement": {"margin": 0.05, "all methods": {"on_each_member's_sign": {"agree": 3, "disagree": 0}, "on_each_pair's_order": {"agree": 3, "disagree": 0}}, "PBE0-D3(BJ) against ωB97M-V": {"on_each_member's_sign": {"agree": 3, "disagree": 0}, "on_each_pair's_order": {"agree": 3, "disagree": 0}, "mean_difference": -0.14, "mean_absolute_difference_as_percent_of_the_mean_size": 4.8, "mean_absolute_difference_in_changes_between_members_as_percent_of_their_mean_size": 8.5}, "r²SCAN-D4 against ωB97M-V": {"on_each_member's_sign": {"agree": 3, "disagree": 0}, "on_each_pair's_order": {"agree": 3, "disagree": 0}, "mean_difference": 0.0333, "mean_absolute_difference_as_percent_of_the_mean_size": 2.3, "mean_absolute_difference_in_changes_between_members_as_percent_of_their_mean_size": 8.5}, "B2GP-PLYP-D3(BJ) against ωB97M-V": {"on_each_member's_sign": {"agree": 3, "disagree": 0}, "on_each_pair's_order": {"agree": 3, "disagree": 0}, "mean_difference": 0.0933, "mean_absolute_difference_as_percent_of_the_mean_size": 5.3, "mean_absolute_difference_in_changes_between_members_as_percent_of_their_mean_size": 14.9}, "CCSD(T) against ωB97M-V": {"on_each_member's_sign": {"agree": 3, "disagree": 0}, "on_each_pair's_order": {"agree": 3, "disagree": 0}, "mean_difference": 0.0567, "mean_absolute_difference_as_percent_of_the_mean_size": 4.7, "mean_absolute_difference_in_changes_between_members_as_percent_of_their_mean_size": 12.8}}}]}